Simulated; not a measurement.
{"formula": "Ni2PtAl", "space_group": "P4/mmm", "property": "magnetocrystalline anisotropy and orbital moments", "method": {"name": "r²SCAN with spin–orbit coupling, in the projected form, by second variation, summed by tetrahedra, without the spins' canting", "program": "dft", "known_error": "On 20 ferromagnetic metals in our tests, given their measured structures and orders, it had the measured easy direction for 16 and the anisotropy constant within a factor of two for 10, but another order can reverse its sign. r²SCAN has no unique form for spins that can tilt. On 60 random magnets with small cells, in the DFT code but with smearing, older PAW data and coarser k-meshes, the spin–orbit part in its multicollinear form, which we trust less, differed from the projected form's by a median of 21%, and had the other sign for 6."}, "notes": ["The anisotropy field is 2K/M, the magnetic hardness is √(K/μ₀M²), and the bound on the energy product is for a coercivity as large as that field.", "With so heavy an element, second variation can be a third off a self-consistent result.", "The anisotropy is for 0 K, and includes the dipolar energy. We haven't tested the orbital moments against measurements.", "The remaining notes are on the crystal's structure and ground state.", "r²SCAN can give a metal moments that are too large, or that the real one lacks, and can choose the wrong order."], "values": {"anisotropy_constant_MJ_per_m3": 0.94, "anisotropy_energy_meV_per_magnetic_atom": 0.14, "easy_axis": "c", "direction_is_clear_of_the_k_point_error": true, "anisotropy_field_T": 11, "magnetic_hardness_parameter": 5.05, "bound_on_the_energy_product_kJ_per_m3": 9, "spin_magnetisation_T": 0.22, "orbital_moments_μB": {"spins along c": {"Ni": 0.025, "Pt": 0.019, "Al": -0.002}, "spins along a": {"Ni": 0.009, "Pt": 0.038, "Al": 0.002}}}, "structure": {"cell": {"a": 3.629, "c": 3.74}, "sites": [["Ni", "2e", 0, 0.5, 0.5], ["Pt", "1a", 0, 0, 0], ["Al", "1c", 0.5, 0.5, 0]], "relaxed_in": "r²SCAN", "starting_structure": "a calculated one from the Alexandria database"}, "ground_state": {"method": "r²SCAN", "program": "dft", "energy_above_hull_meV_per_atom": 0, "magnetic_order": "ferromagnetic"}, "notes_on_the_results": {"notes": ["Spin–orbit coupling is added to the collinear state by second variation. In r²SCAN the spin moments within atomic spheres are Ni 0.49, Pt 0.11, Al −0.03 μB.", "The easy axis is c. Spins at right angles to it, along a, cost 0.145 meV per magnetic atom more, so K = 0.94 MJ/m³, to within about 0.05 from the k-points and how they are summed.", "In meV per magnetic atom, the energy along a less that along c is made of +0.155 from spin–orbit coupling in second variation with smearing, −0.009 from removing the smearing and −0.001 from the dipolar fields between the atoms (without a sample's shape). Half the change in each element's spin–orbit energy is Ni +0.053, Pt +0.145, Al −0.001. That splits what two elements cause together equally between them, and would add up to the first part if second order were exact.", "Orbital moments are means over a site's atoms, projected on orthogonalised (Löwdin) atomic orbitals, in second variation, and positive where parallel to the atom's spin.", "The dipolar part is summed over the spin density of the run without spin–orbit coupling. It leaves out each atom's field on itself, taking an atom to be all the points that lie nearest to it.", "In its projected form, r²SCAN sees the spin density only along the direction that is being tested, so a tilt of the spins away from that direction has no exchange field. Symmetry lets the spins cant when they lie along some of these directions. The projected form leaves out the energy of that canting, which can exceed the whole anisotropy, and reverse its sign.", "The finest k-mesh has 23,328 points. The directions' energies are summed on it by tetrahedra, which have no smearing but converge more slowly with the k-mesh. The density, the spin and orbital moments and the elements' shares have a Gaussian smearing of 0.1 eV. The PAW data and the cutoff, of 627 eV, are the defaults of the DFT code."]}, "run_times": {"this_property": ["r²SCAN single point (4 atoms, 864 k-points, spin-polarised): 13 s on 4 vCPUs (Intel Xeon).", "NumPy and SciPy, dipolar sum over the spin density: 2 s on 4 vCPUs (Intel Xeon).", "r²SCAN single point with force-theorem magnetic anisotropy, continued from the converged state, 2 runs (4 atoms, 864 k-points, spin-polarised): 86 s (6,912-point k-mesh for the non-self-consistent bands) and 2.6 min (23,328-point k-mesh for the non-self-consistent bands) on 4 vCPUs (Intel Xeon).", "Together these used 17 vCPU-minutes."]}}